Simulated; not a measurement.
{"formula": "K5TcO4Cl2", "space_group": "Amm2", "property": "electric field gradients and quadrupole couplings", "method": {"name": "r²SCAN", "program": "dft", "known_error": "In our tests on 74 crystals, none a known magnet or with a U, 83 quadrupole couplings lay typically 10% from the measured ones, but small ones can be far off, and in four salts with nearly degenerate d orbitals Fe's Mössbauer splittings were mostly 1.6 to 3 times too large."}, "notes": ["The gradients are for atoms at rest. Vzz is the tensor's principal value of largest size. A coupling is the size of eQVzz/h, for the isotope's tabulated quadrupole moment Q (Stone, IAEA, INDC(NDS)-0833, 2021). A site's number counts its element's sites in the structure's order.", "The gradients are those of the magnetic state, whose order, uneven filling of the orbitals or slight distortion can give a site a gradient or an asymmetry that the structure's symmetry forbids. Where it makes a site's atoms differ, the largest is given. An NQR line leaves out the hyperfine field of that order, which would split it.", "The remaining notes are on the crystal's structure and ground state.", "r²SCAN can choose the wrong magnetic order, or give one to a crystal that really has none."], "caution": "The crystal's structure or ground state is in some doubt; see the notes after the results.", "values": {"sites": {"K1": {"Vzz_1e21_V_per_m2": 1.86, "asymmetry": 0.26, "isotope": "39K", "quadrupole_coupling_size_MHz": 2.71, "highest_NQR_line_MHz": 1.37}, "K2": {"Vzz_1e21_V_per_m2": 1.85, "asymmetry": 0.73, "isotope": "39K", "quadrupole_coupling_size_MHz": 2.7, "highest_NQR_line_MHz": 1.46}, "Tc": {"Vzz_1e21_V_per_m2": -5.13, "asymmetry": 0.49, "isotope": "99Tc", "quadrupole_coupling_size_MHz": 16.0, "highest_NQR_line_MHz": 2.61}, "O1": {"Vzz_1e21_V_per_m2": 5.86, "asymmetry": 0.18, "isotope": "17O", "quadrupole_coupling_size_MHz": 3.63, "highest_NQR_line_MHz": 1.08}, "O2": {"Vzz_1e21_V_per_m2": 7.0, "asymmetry": 0.12, "isotope": "17O", "quadrupole_coupling_size_MHz": 4.34, "highest_NQR_line_MHz": 1.3}, "Cl": {"Vzz_1e21_V_per_m2": -3.02, "asymmetry": 0.51, "Vzz_axis": "at 36° to its shortest bond (to K)", "isotope": "35Cl", "quadrupole_coupling_size_MHz": 5.96, "highest_NQR_line_MHz": 3.11}}}, "structure": {"cell": {"a": 8.341, "b": 9.937, "c": 6.604}, "sites": [["K", "2a", 0, 0, 0], ["K", "8f", 0.2931, 0.1837, 0.3918], ["Tc", "2b", 0.5, 0, 0.9017], ["O", "4c", 0.3245, 0, 0.068], ["O", "4e", 0.5, 0.1447, 0.7257], ["Cl", "4d", 0, 0.1976, 0.6561]], "relaxed_in": "r²SCAN", "starting_structure": "a calculated one from the Alexandria database"}, "ground_state": {"method": "r²SCAN", "program": "dft", "energy_above_hull_meV_per_atom": 35, "magnetic_order": "antiferromagnetic"}, "notes_on_the_results": {"notes": ["By Löwdin's projections, Cl's p orbital along the axis of Vzz holds 1.95 electrons, and the two across it 1.93 each on average. These counts move charge from anions to cations, so they compare only between sites with like neighbours, and to about 0.03 electron. In our tests an imbalance of under 0.2 electron followed the gradient poorly.", "The remaining notes are on the crystal's structure and ground state.", "Without a U, the gap in r²SCAN of a compound with moments on an open d shell can be several times too narrow."]}, "run_times": {"this_property": ["r²SCAN single point with electric field gradients (24 atoms, 72 k-points, spin-polarised): 31 s on 16 vCPUs (AMD EPYC).", "r²SCAN single point (24 atoms, 72 k-points, spin-polarised): 37 s on 16 vCPUs (AMD EPYC).", "Together these used 18 vCPU-minutes."]}}